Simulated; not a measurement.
{"formula": "ZnGa4As4S", "space_group": "R3m", "property": "piezoelectric response", "method": {"name": "r²SCAN, from the Berry phases and stresses of strained cells, the Born charges and the vibrations at Γ, at 0 K", "program": "dft", "known_error": "In our tests of r²SCAN on three crystals like wurtzite, d₃₃ was 2 to 20% from the measured one, and a soft crystal's coefficients, or those whose electrons' and atoms' parts largely cancel, can be much further off."}, "notes": ["The coefficients are the independent ones of one domain, in Voigt's notation, with x along a and y in the plane of a and b. e is for a held strain, and d for a free crystal."], "caution": "Some of these results are doubtful; see the notes after them.", "values": {"largest_longitudinal_e_C_per_m2": 0.24, "largest_longitudinal_d_pC_per_N": 2.0, "largest_shear_d_pC_per_N": 3.5, "size_of_hydrostatic_d_pC_per_N": 0.5, "largest_longitudinal_g_mV_m_per_N": 18.1, "largest_thickness_coupling_k2_percent": 0.3, "largest_shear_thickness_coupling_k2_percent": 0.6, "largest_clamped_film_e31f_C_per_m2": 0.2, "largest_harvesting_figure_GPa": 0.4, "e_C_per_m2": {"e15": -0.12, "e22": -0.17, "e31": -0.14, "e33": 0.17}, "d_pC_per_N": {"d15": -2.1, "d22": -1.4, "d31": -1.0, "d33": 1.6}, "elastic_constants_GPa": {"C11": 142, "C12": 42.5, "C13": 33.9, "C33": 150, "C44": 39.2, "C14": -12.5}}, "structure": {"cell": {"a": 3.977, "c": 48.6}, "sites": [["Zn", "3a", 0, 0, 0], ["Ga", "3a", 0, 0, 0.1994], ["Ga", "3a", 0, 0, 0.3978], ["Ga", "3a", 0, 0, 0.6003], ["Ga", "3a", 0, 0, 0.7985], ["As", "3a", 0, 0, 0.1486], ["As", "3a", 0, 0, 0.5496], ["As", "3a", 0, 0, 0.7477], ["As", "3a", 0, 0, 0.9505], ["S", "3a", 0, 0, 0.3501]], "relaxed_in": "r²SCAN", "starting_structure": "a calculated one, made by putting other elements into a structure from the Materials Project or the Crystallography Open Database and relaxing it with the learned potential PET-OMat"}, "ground_state": {"method": "r²SCAN", "program": "dft", "energy_above_hull_meV_per_atom": 22, "magnetic_order": "none"}, "notes_on_the_results": {"notes": ["The longitudinal e is largest in size along (x, y, z) = (0.00, 0.93, 0.36), at −0.24 C/m². Of that, −0.88 comes from the electrons with the atoms held, and +0.64 from the atoms' shifts, to which the vibration at 273 cm⁻¹ (51% Ga and 48% As, by kinetic energy) gives +0.42.", "A plate's most nearly longitudinal thickness vibration has a coupling k² of up to 0.3%, with the plate's normal along (x, y, z) = (0.00, 0.93, 0.37). Along it, the static permittivity with the cell held is 12.7, and the stiffness against stretching is 150 GPa. A shear thickness vibration's k² is up to 0.6%, with the normal along a. Its motion is along (x, y, z) = (0.00, 0.83, −0.55), with an e of 0.20 C/m² in size and a stiffness at zero field of 58.0 GPa. The static permittivity along that normal is 12.8.", "In a film that its substrate holds in the plane, the transverse coefficient e₃₁,f, which is the charge on its faces for a stretch in the plane, is up to 0.20 C/m² in size, with the film's normal along (x, y, z) = (0.00, −0.81, 0.59). With that normal, e₃₁,f is −0.20 C/m² for a stretch along (x, y, z) = (1.00, 0.00, 0.00), against +0.18 for one across that. Of the −0.20, −0.77 comes from the electrons with the atoms held, and +0.57 from the atoms' shifts. The harvesting figure e₃₁,f²/ε is up to 0.4 GPa, with the normal along (x, y, z) = (0.00, −0.80, 0.59), where the film's relative permittivity is 12.6.", "In size, the largest longitudinal d is 2.0 pC/N, along (x, y, z) = (0.00, 0.94, 0.35). The largest voltage coefficient g of a plate with electrodes on its faces, which is d over the free crystal's permittivity, both along its normal, is 18.1 mV m/N, along (x, y, z) = (0.00, 0.94, 0.35). The largest shear coefficient of any cut is 3.5 pC/N in size, with the field along a, and the shear in a plane that contains the field. The hydrostatic coefficient, which is the polarisation that an equal pressure on all sides gives, is 0.5 pC/N in size. For a field along the polar axis, in whichever sense gives the larger result, the least of the three principal strain coefficients is −1.0 pC/N.", "The electrons' and the atoms' parts largely cancel, so e and the figures that follow from it are rough.", "The remaining notes are on the crystal's structure and ground state.", "At its size, the gap in r²SCAN is typically 20 to 40% too narrow, by our tests, and can be under half the real one."]}, "run_times": {"this_property": ["r²SCAN DFPT Γ-point phonons, permittivity and Born charges with their ground state (10 atoms, 121 k-points, 484-point k-mesh for the density and further k-points of its own for the field's response): 3.0 min on 16 vCPUs (AMD EPYC).", "r²SCAN single point with Berry-phase polarisation, 5 runs (10 atoms, 9×9×9 k-mesh): 68 s to 2.3 min each on 16 vCPUs (AMD EPYC), summing to 9.6 min.", "Together these used 3.4 vCPU-hours."]}}